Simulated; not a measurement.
{"formula": "MnCrF4", "space_group": "P2_1/c", "property": "a calculation that gave no result", "of": {"calculation": "magnetocrystalline anisotropy", "settings": {"functional": "r2SCAN", "self-consistent": false}}, "method": {"name": "magnetocrystalline anisotropy, for the crystal as relaxed in r²SCAN+U (U = 1.7 eV on Mn and 1 eV on Cr)", "program": "dft"}, "notes": ["The remaining notes are on the crystal's structure and ground state.", "In our tests on five chlorides and bromides, the gap in r²SCAN with a U was up to 1.5 eV too narrow. We have tested no fluoride, whose gap may be several eV too narrow.", "r²SCAN+U can choose the wrong magnetic order, or give one to a crystal that really has none."], "caution": "The crystal's structure or ground state is in some doubt; see the notes after the results.", "structure": {"cell": {"a": 5.697, "b": 4.83, "c": 6.037, "beta": 109.39}, "sites": [["Mn", "2a", 0, 0, 0], ["Cr", "2d", 0.5, 0, 0.5], ["F", "4e", 0.1633, 0.186, 0.3437], ["F", "4e", 0.3364, 0.7068, 0.6189]], "relaxed_in": "r²SCAN+U (U = 1.7 eV on Mn and 1 eV on Cr)", "starting_structure": "a calculated one from the Alexandria database"}, "ground_state": {"method": "r²SCAN+U", "program": "dft", "energy_above_hull_meV_per_atom": 15, "magnetic_order": "antiferromagnetic"}, "notes_on_the_results": {"notes": ["The anisotropy is not settled, since the spins' response to spin–orbit coupling comes out unstable. An unstable response may be the method's fault, or the calculated collinear order may be no minimum.", "The remaining notes are on the crystal's structure and ground state.", "The lowest calculated mixture of competing phases rests on the fitted energy of Cr, with which that metal's compounds are usually off by 0.1 eV for each of its atoms, and seldom by over 0.3. Alloys and other metal-rich compounds of Cr are left out in r²SCAN+U, and one of them might lower the mixture."]}, "run_times": {"this_calculation": ["r²SCAN single point with force-theorem magnetic anisotropy, stopped by an error, 3 runs (12 atoms, 64 k-points, spin-polarised): 21 to 37 s each on 16 vCPUs (AMD EPYC), summing to 85 s."]}}